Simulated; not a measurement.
{"formula": "InP", "space_group": "P4_2/mnm", "property": "electronic permittivity and Born charges", "method": {"name": "HSE06 perturbation theory, with the ions held, on the structure from r²SCAN+rVV10", "program": "dft", "known_error": "In our tests of HSE06 on 19 crystals without moments, the electronic permittivity was typically 2% from the measured one, and at worst 35% too low."}, "notes": ["The indices and the reflectance, at normal incidence, hold well below the gap and above the vibrations, and the polarisability is by Clausius and Mossotti's relation. A single permittivity is a mean over directions, and the single index and the reflectance follow from the mean electronic permittivity. The principal indices are listed lowest first, and the birefringence is their spread.", "Tensors have x along a and y in the plane of a and b, and a Born tensor is that of the atom at its site's listed position, with a row for each direction of the field.", "The structure's stability wasn't tested in HSE06.", "The remaining notes are on the crystal's structure and ground state.", "The gap in r²SCAN+rVV10 is typically 20 to 30% too narrow, by our tests."], "caution": "Some of these results are doubtful; see the notes after them.", "structure": {"cell": {"a": 7.168, "c": 4.18}, "sites": [["In", "4f", 0.1779, 0.1779, 0], ["P", "4g", 0.182, 0.818, 0]], "relaxed_in": "r²SCAN+rVV10", "starting_structure": "a calculated one from the Alexandria database"}, "values": {"electronic_permittivity": 8.42, "refractive_index": 2.9, "principal_refractive_indices": [2.883, 2.91, 2.91], "birefringence": 0.027, "reflectance_below_the_gap": 0.237, "electronic_polarisability_Å3_per_formula_unit": 9.12, "electronic_permittivity_tensor": [[8.47, 0, 0], [0, 8.47, 0], [0, 0, 8.31]], "born_charges_e": [{"site": "In", "mean": 2.47, "tensor": [[2.52, 0.5, 0], [0.5, 2.52, 0], [0, 0, 2.37]]}, {"site": "P", "mean": -2.47, "tensor": [[-2.52, 0.39, 0], [0.39, -2.52, 0], [0, 0, -2.37]]}]}, "measured": ["Measured on InP (F-43m): electronic permittivity 9.6 (table mostly at 300 K).", "Measured on InP (cubic, F-43m): electronic permittivity 9.6.", "Measured on InP (zincblende, F-43m): refractive index 3.45 (298 K).", "Measured on InP (F-43m): refractive index 3.1 (at 4000 nm).", "Measured on InP (F-43m): refractive index 3.1 (298 K)."], "ground_state": {"method": "r²SCAN+rVV10", "program": "dft", "energy_above_hull_meV_per_atom": 79, "magnetic_order": "none"}, "notes_on_the_results": {"notes": ["Where the gap without exact exchange is narrow or closed, as it is here, HSE06's electronic permittivity can be far off.", "The remaining notes are on the crystal's structure and ground state.", "The crystal lies 79 meV per atom above another structure of this formula, a measured one (COD 9008852) in space group F-43m."]}, "run_times": {"this_property": ["HSE06 single point (8 atoms, 54 k-points): 10 s on 16 vCPUs (Intel Xeon).", "HSE06 DFPT permittivity and Born charges with their ground state (8 atoms, 54 k-points, 768-point non-uniform k-mesh for the field's response in a reduced basis, 12-point k-mesh for the exact exchange in that response): 6.6 min on 32 vCPUs (Intel Xeon).", "Together these used 3.6 vCPU-hours."]}}